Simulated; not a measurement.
{"formula": "CaMg2Zn", "space_group": "P4/nmm", "property": "orbital make-up of the electronic states", "method": {"name": "r²SCAN, with Löwdin's projections of the states", "program": "our DFT code", "known_error": "In our tests on 61 crystals, our DFT code and VASP agreed within 0.05 eV on a centre and 1 point on a share nine times in ten, but another choice of orbitals often changes a share by 10 to 60% of itself, and typically moves a centre by 0.1 eV, or by 0.3 for an early metal's d and 0.7 for a metal's p."}, "notes": ["Our DFT code projects the states on free atoms' orbitals, made orthogonal by Löwdin's method, and our own script averages over energy, so counts and shares are approximate.", "A shell's centre is the mean energy of the middle 80% of its filled states, over all its element's atoms, and its marks are the means around their 10% and 90% points. Its count includes its share of the bonds, so a formally empty shell has one too.", "In our tests against measurement (in arXiv:1505.05245 and arXiv:2007.11150), r²SCAN put the d states of Zn and Cd 1.6 to 3.2 eV too high.", "Energies are from the Fermi level, and states are counted down to −17 eV. A shell may have gaps between its marks, so its centre is a mean and needn't be a level. Weight in a distant band can pull a mark far out, and the centre too.", "Densities of states are of both spins, and are converged to about 5%, except beside narrow peaks and in dips. Those at the Fermi level are averaged over about 0.1 eV, so beside a steep edge they take in its tail.", "The empty d shell of Ca is projected on for the shares, and not for the counts.", "The d shell of Ca is wide enough to take in part of the neighbours' states, so its weight at the Fermi level can be too high."], "caution": "Some of these results are doubtful; see the notes after them.", "values": {"filled_shells": {"Zn 3d": {"electrons_per_atom": 10.0, "centre_eV": -7.32, "lower_mark_eV": -7.4, "upper_mark_eV": -7.3}}, "states_at_the_fermi_level_per_eV_per_atom": 0.48, "mean_states_per_eV_per_atom_in_ranges_from_the_fermi_level": {"−1.5 to 0 eV": 0.47, "−0.3 to 0 eV": 0.54, "0 to 0.3 eV": 0.4, "0 to 1.5 eV": 0.53}, "shares_at_the_fermi_level_percent": {"Ca 3d": 30, "the rest": 70}, "states_at_the_fermi_level_per_eV_per_atom_of_its_element": {"Ca 3d": 0.57, "Zn 3d": 0.004}}, "structure": {"origin_choice": 2, "cell": {"a": 4.163, "c": 11.279}, "sites": [["Ca", "2c", 0.25, 0.25, 0.2572], ["Mg", "2a", 0.75, 0.25, 0], ["Mg", "2c", 0.25, 0.25, 0.5713], ["Zn", "2c", 0.25, 0.25, 0.8273]], "relaxed_in": "r²SCAN", "starting_structure": "a calculated one from the Alexandria database"}, "ground_state": {"method": "r²SCAN", "program": "our DFT code", "energy_above_hull_meV_per_atom": 39, "magnetic_order": "none"}, "notes_on_the_results": {"notes": ["Within 1.5 eV of the Fermi level the density of states, per eV and atom and averaged over about 0.1 eV, is highest (0.78) at +1.25 eV. Within 1.5 eV of the Fermi level it is lowest (0.29) at −1.40 eV.", "The rest of the states lies in shells that aren't named, such as most elements' outer s, or in no orbital, as between the atoms. At the Fermi level it is so large that the named shells are a poor description. Most metals' empty p shells aren't projected on, so their neighbours' counts and shares take in part of that weight.", "The remaining notes are on the crystal's structure and ground state.", "The crystal lies 39 meV per atom above another structure of this formula, one from OQMD in space group Cmcm."]}, "run_times": {"this_property": ["Our DFT code, r²SCAN single point with density of states, 2 runs (8 atoms, 324 k-points, 1,536-point k-mesh for the density of states): 13 to 18 s each on 16 vCPUs (AMD EPYC).", "Of these, the runs added for the analysis of the shells (methods run: r²SCAN) used 4.8 vCPU-minutes.", "Of these, the runs added for the analysis of the Fermi level (methods run: r²SCAN) used 3.5 vCPU-minutes.", "A calculation may also rest on runs that weren't added for it."]}}